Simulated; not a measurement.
{"formula": "C8H22CeCl3O3", "space_group": "P-1", "property": "band gap and magnetic moments under pressure", "method": {"name": "r²SCAN+rVV10, from cells of slightly less and more volume with the shape and atoms relaxed, at 0 K", "program": "dft", "known_error": "In our tests of r²SCAN on nine mostly stiff crystals without moments, the gap's dE/d ln V was on average 1.0 eV from the measured one and its dE/dP 7 meV per GPa, though a soft crystal's error per GPa can be many times that, and those tests say nothing of a magnet's slopes."}, "notes": ["Its molecules, chains or layers are only weakly bound to one another, so the modulus, and any slope per GPa, is rough.", "The remaining notes are on the crystal's structure and ground state.", "r²SCAN leaves the 4f electron of trivalent Ce at the Fermi level, which can make an insulator a metal. A partly filled 4f shell has several states in r²SCAN, and a calculation can end in one that is up to 0.1 eV per atom above the lowest.", "r²SCAN+rVV10 can choose the wrong magnetic order, or give one to a crystal that really has none."], "caution": "Some of these results are doubtful; see the notes after them.", "structure": {"cell": {"a": 5.624, "b": 11.242, "c": 12.896, "alpha": 70.88, "beta": 79.65, "gamma": 78.41}, "sites": [["Ce", "2i", 0.1793, 0.1608, 0.0293], ["H", "2i", 0.0173, 0.3194, 0.6518], ["H", "2i", -0.0039, 0.6005, 0.2501], ["H", "2i", 0.0959, 0.8289, 0.5526], ["H", "2i", 0.069, 0.2564, 0.2536], ["H", "2i", 0.0524, 0.5547, 0.5634], ["H", "2i", 0.0994, 0.0787, 0.5474], ["H", "2i", 0.1158, 0.2417, 0.4851], ["H", "2i", 0.1849, 0.1149, 0.8081], ["H", "2i", 0.2465, 0.036, 0.3671], ["H", "2i", 0.2848, 0.3822, 0.3281], ["H", "2i", 0.2665, 0.4375, 0.9487], ["H", "2i", 0.323, 0.529, 0.6236], ["H", "2i", 0.3448, 0.4181, 0.1824], ["H", "2i", 0.3123, 0.4573, 0.5217], ["H", "2i", 0.3458, 0.8571, 0.2987], ["H", "2i", 0.4402, 0.3227, 0.7684], ["H", "2i", 0.4101, 0.1573, 0.6255], ["H", "2i", 0.4077, 0.7201, 0.4118], ["H", "2i", 0.4635, 0.1065, 0.4005], ["H", "2i", 0.5246, 0.3576, 0.9621], ["H", "2i", 0.4329, 0.6828, 0.7335], ["H", "2i", 0.5499, 0.144, 0.1875], ["C", "2i", 0.124, 0.3685, 0.6837], ["C", "2i", 0.0893, 0.1556, 0.4696], ["C", "2i", 0.2076, 0.4835, 0.593], ["C", "2i", 0.2611, 0.228, 0.2681], ["C", "2i", 0.2777, 0.1236, 0.3782], ["C", "2i", 0.3371, 0.2741, 0.735], ["C", "2i", 0.371, 0.3436, 0.2606], ["C", "2i", 0.508, 0.2094, 0.6579], ["O", "2i", 0.2397, 0.1789, 0.8315], ["O", "2i", 0.3656, 0.3587, 0.9402], ["O", "2i", 0.3773, 0.1779, 0.1775], ["Cl", "2i", 0.1027, 0.9575, 0.7711], ["Cl", "2i", 0.1721, 0.6295, 0.9717], ["Cl", "2i", 0.2813, 0.8983, 0.0323]], "relaxed_in": "r²SCAN+rVV10", "starting_structure": "a measured one from the Crystallography Open Database"}, "values": {"gap_slope_with_pressure_meV_per_GPa": -15.7, "gap_slope_with_log_volume_eV": 0.17, "least_direct_gap_slope_with_log_volume_eV": 0.15, "log_moment_slope_with_log_volume": null, "hydrostatic_bulk_modulus_GPa": 10.7}, "ground_state": {"method": "r²SCAN+rVV10", "program": "dft", "energy_above_hull_meV_per_atom": 51, "band_gap_eV": 1.03, "magnetic_order": "ferromagnetic", "kind_of_order_is_decided_in_this_method": false}, "notes_on_the_results": {"notes": ["With 2% less and more volume (steps of 0.02 in ln V), and the shape and atoms relaxed, in the same magnetic order, the pressure changes by +0.23 and −0.20 GPa, which is a bulk modulus of 10.7 GPa. Each 1% of volume changes a by 0.28%, b by 0.18% and c by 0.59%, and the angles too.", "The r²SCAN+rVV10 gap changes by −3 meV when squeezed and by +3 meV when stretched, so dE/d ln V is 0.17 eV and dE/dP is −15.7 meV per GPa.", "The least direct gap changes by −3 meV when squeezed and by +3 meV when stretched, so its dE/d ln V is 0.15 eV and its dE/dP is −13.7 meV per GPa.", "The moments are too weak for a slope, at 0.030 μB per atom. From the squeezed cell to the stretched one, the integral of the spin density's size is 0.030, 0.030 and 0.030 μB per atom.", "A slope of under 1 eV in the volume is within the method's error, so even its sign is unsure.", "The remaining notes are on the crystal's structure and ground state.", "Its volume ends 5% smaller than in the measured structure from which it began. The calculation leaves out thermal and zero-point expansion.", "The magnetic order is undecided, since the lowest states are too close to rank with confidence.", "The magnetic order is in doubt, since the runs that ranked the orders may have filled the orbitals differently.", "Beside the open 4f shell of trivalent Ce, the gap in r²SCAN+rVV10 usually opens at the 4f levels, and one of this size was typically a third of HSE06's in our tests."]}, "run_times": {"this_property": ["r²SCAN+rVV10 relaxation in a fixed cell, with its SCF unconverged, 9 runs (74 atoms, 72 k-points, spin-polarised): 5.5 to 18 min each on 16 vCPUs, summing to 92 min.", "r²SCAN+rVV10 relaxation in a fixed cell, 9 runs (74 atoms, 72 k-points, spin-polarised): from 19 min (3 steps) to 73 min (10 steps) on 32 vCPUs, summing to 6.3 h.", "r²SCAN+rVV10 relaxation in a fixed cell, 2 runs (74 atoms, 72 k-points, spin-polarised, 8 steps): 11 to 24 min each on 16 vCPUs.", "r²SCAN+rVV10 single point with band energies, 3 runs (74 atoms, 72 k-points, spin-polarised): from 62 s (bands at 38 k-points) to 2.8 min (bands at 44 k-points) on 16 vCPUs, summing to 5.9 min.", "Together these used 238 vCPU-hours."]}}